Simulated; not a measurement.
{"formula": "AgNiF6", "space_group": "R-3", "property": "a calculation that gave no result", "of": {"calculation": "a fit to the energies of spin orders", "settings": {"transition": "Curie"}}, "method": {"name": "a fit to the energies of spin orders, for the crystal as relaxed in r²SCAN+U (U = 2.4 eV on Ni)", "program": "The DFT code for the ground state"}, "notes": ["The remaining notes are on the crystal's structure and ground state.", "r²SCAN+U can choose the wrong magnetic order, or give one to a crystal that really has none."], "caution": "The crystal's structure or ground state is in some doubt; see the notes after the results.", "structure": {"cell": {"a": 4.978, "c": 13.707}, "sites": [["Ag", "3a", 0, 0, 0], ["Ni", "3b", 0, 0, 0.5], ["F", "18f", 0.0247, 0.3693, 0.2453]], "relaxed_in": "r²SCAN+U (U = 2.4 eV on Ni)", "starting_structure": "a calculated one from the Alexandria database"}, "ground_state": {"method": "r²SCAN+U", "program": "dft", "energy_above_hull_meV_per_atom": 26, "magnetic_order": "ferrimagnetic", "kind_of_order_is_decided_in_this_method": false}, "notes_on_the_results": {"notes": ["Like atoms have unlike moments in this crystal, so its orders don't differ by their spins' directions alone.", "The remaining notes are on the crystal's structure and ground state.", "The magnetic order is undecided, since the states that were compared may fill their orbitals differently.", "In its magnetic order, a distortion shifts atoms by up to 0.06 Å, which is averaged out in the structure that is given.", "The crystal has moments on Ag, which has no U, and in our tests on such compounds the gap in r²SCAN+U was typically a third of HSE06's."]}}